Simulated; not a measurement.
{"formula": "Y6AlTe2", "space_group": "P-62m", "property": "Bader charges", "method": {"name": "r²SCAN+rVV10, with Bader's analysis of the density", "program": "our DFT code", "known_error": "In our tests on over 100 crystals, our DFT code's and VASP's mean charges of an element differed by 0.01 e in the median, and by about 0.3 e at most, in perchlorates, where our DFT code's match a calculation with all the electrons."}, "notes": ["Sites are numbered by element in the order of the structure's list, and are given only where an element's atoms differ by 0.05 e or more.", "A Bader charge is not an oxidation state: in a salt it's usually smaller, and in an alloy it also counts how the atoms share the space.", "Our own script averages the atoms' charges, and gives any maximum of the density on a bond between two like atoms of a non-metal or metalloid to those atoms.", "Electrons between the atoms, as in an electride, count as an atom's unless the density has a maximum there.", "The values leave out spin–orbit coupling."], "caution": "The crystal's structure or ground state is in some doubt; see the notes after the results.", "values": {"mean_charges_e": {"Y": 1.08, "Al": -2.69, "Te": -1.89}, "charges_of_unlike_sites_e": {"Y1": 1.05, "Y2": 1.1}, "mean_basin_volumes_Å3": {"Y": 21.7, "Al": 38.4, "Te": 40.8}}, "structure": {"cell": {"a": 8.224, "c": 4.265}, "sites": [["Y", "3f", 0.4027, 0, 0], ["Y", "3g", 0.7528, 0, 0.5], ["Al", "1a", 0, 0, 0], ["Te", "2d", "1/3", "2/3", 0.5]], "relaxed_in": "r²SCAN+rVV10", "starting_structure": "a calculated one from the Alexandria database"}, "ground_state": {"method": "r²SCAN+rVV10", "program": "our DFT code", "energy_above_hull_meV_per_atom": 37, "magnetic_order": "ferromagnetic", "kind_of_order_is_decided_in_this_method": false}, "notes_on_the_results": {"notes": ["The remaining notes are on the crystal's structure and ground state.", "Another structure of this formula, one built by analogy with a form of Lu₆CuTe₂, in space group Pnma, lies 37 meV per atom below the crystal.", "The magnetic order is undecided, since the lowest states are too close to rank with confidence. DFT often gives a metal weak moments that the real one lacks, so this one's may not be real."]}, "run_times": {"this_property": ["Our DFT code, r²SCAN+rVV10 single point with Bader charges (9 atoms, 432 k-points, spin-polarised): 63 s on 16 vCPUs (Intel Xeon)."]}}